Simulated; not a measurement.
{"formula": "Sc2Pd3Al", "space_group": "P-3m1", "property": "electric field gradients and quadrupole couplings", "method": {"name": "r²SCAN", "program": "our DFT code", "known_error": "In our tests on 74 crystals, 83 quadrupole couplings of various elements lay typically 10% from the measured ones, and within 25% four times in five, though small ones can be far off."}, "notes": ["The gradients are for atoms at rest. Vzz is the tensor's principal value of largest size. A coupling is the size of eQVzz/h, for the isotope's tabulated quadrupole moment Q (Stone, IAEA, INDC(NDS)-0833, 2021). A site's number counts its element's sites in the structure's order."], "caution": "Some of these results are doubtful; see the notes after them.", "structure": {"cell": {"a": 4.543, "c": 11.145}, "sites": [["Sc", "1a", 0, 0, 0], ["Sc", "1b", 0, 0, 0.5], ["Sc", "2d", "1/3", "2/3", 0.1767], ["Pd", "2c", 0, 0, 0.2563], ["Pd", "2d", "1/3", "2/3", 0.4223], ["Pd", "2d", "1/3", "2/3", 0.9092], ["Al", "2d", "1/3", "2/3", 0.6648]], "relaxed_in": "r²SCAN", "starting_structure": "a calculated one from the Alexandria database"}, "values": {"sites": {"Sc1": {"Vzz_1e21_V_per_m2": 0.24, "asymmetry": 0.0, "isotope": "45Sc", "quadrupole_coupling_size_MHz": 1.29, "highest_NQR_line_MHz": 0.277}, "Sc2": {"Vzz_1e21_V_per_m2": 0.98, "asymmetry": 0.0, "isotope": "45Sc", "quadrupole_coupling_size_MHz": 5.2, "highest_NQR_line_MHz": 1.11}, "Sc3": {"Vzz_1e21_V_per_m2": 0.26, "asymmetry": 0.0, "isotope": "45Sc", "quadrupole_coupling_size_MHz": 1.37, "highest_NQR_line_MHz": 0.294}, "Pd1": {"Vzz_1e21_V_per_m2": 3.85, "asymmetry": 0.0, "isotope": "105Pd", "quadrupole_coupling_size_MHz": 61.4, "highest_NQR_line_MHz": 18.4}, "Pd2": {"Vzz_1e21_V_per_m2": 0.79, "asymmetry": 0.0, "isotope": "105Pd", "quadrupole_coupling_size_MHz": 12.6, "highest_NQR_line_MHz": 3.77}, "Pd3": {"Vzz_1e21_V_per_m2": -4.75, "asymmetry": 0.0, "isotope": "105Pd", "quadrupole_coupling_size_MHz": 75.8, "highest_NQR_line_MHz": 22.7}, "Al": {"Vzz_1e21_V_per_m2": -0.29, "asymmetry": 0.0, "Vzz_axis": "along c (towards a neighbouring Pd)", "isotope": "27Al", "quadrupole_coupling_size_MHz": 1.04, "highest_NQR_line_MHz": 0.313}}}, "ground_state": {"method": "r²SCAN", "program": "our DFT code", "energy_above_hull_meV_per_atom": 14, "magnetic_order": "none"}, "notes_on_the_results": {"notes": ["By Löwdin's projections, Al's p orbital along the axis of Vzz holds 0.87 electrons, and the two across it 0.86 each on average. These counts move charge from anions to cations, so they compare only between sites with like neighbours, and to about 0.03 electron. In our tests an imbalance of under 0.2 electron followed the gradient poorly.", "The gradient at Pd1, Pd2 and Pd3 is what is left of large parts that cancel. In our repeats of gradients over 0.3 × 10²¹ V/m² that passed our other checks, our DFT code's and VASP's sizes differed by over a quarter at 3 of 36 sites of Pd and 12 of 55 of Pt.", "At Sc1, Sc2, Sc3, Pd1, Pd2 and Pd3, a coarser mesh of k-points may change the gradient by up to a quarter, or by 0.04 × 10²¹ V/m² where it is small."]}, "run_times": {"this_property": ["Our DFT code, r²SCAN single point with electric field gradients (12 atoms, 1,125 k-points): 14 s on 16 vCPUs (AMD EPYC).", "Our DFT code, r²SCAN single point with electric field gradients (12 atoms, 605 k-points): 27 s on 4 vCPUs (AMD EPYC).", "Our DFT code, r²SCAN single point (12 atoms, 605 k-points): 38 s on 4 vCPUs (AMD EPYC).", "Together these used 8.1 vCPU-minutes."]}}